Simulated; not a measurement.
{"formula": "NaB15", "space_group": "Imma", "property": "relaxed structure and ground state", "method": {"name": "revPBE+D3", "program": "dft", "in_general": "The crystal is relaxed with density functional theory in a plane-wave PAW code, using revPBE+D3, with spin. That is revPBE, a GGA functional, with the D3(BJ) correction for dispersion forces. DFT starts from a learned potential's guess (PET-MAD or PET-OMat) where that lies near the starting structure, and from the starting structure too where the guess goes far. A few collinear magnetic orders are tried wherever a moment survives, and the relaxation keeps the starting symmetry unless such an order lowers it. All this is at 0 K, for perfectly ordered crystals, without zero-point energy, spin–orbit coupling or a Hubbard U."}, "values": {"volume_Å3_per_atom": 7.66, "density_g_per_cm3": 2.51, "formation_energy_eV_per_atom": -0.063, "band_gap_eV": 0.0, "magnetic_order": "none"}, "structure": {"cell": {"a": 5.779, "b": 10.203, "c": 8.319}, "sites": [["Na", "4e", 0, 0.25, 0.1603], ["B", "4e", 0, 0.25, 0.7491], ["B", "8h", 0, 0.1, 0.6548], ["B", "8h", 0, 0.1465, 0.8919], ["B", "8h", 0, 0.1652, 0.4547], ["B", "16j", 0.1613, 0.0494, 0.3345], ["B", "16j", 0.249, 0.0811, 0.5374]], "relaxed_in": "revPBE+D3", "starting_structure": "a calculated one from the Materials Project", "before_relaxation": {"space_group": "Imma", "cell": {"a": 5.837, "b": 10.263, "c": 8.427}, "sites": [["Na", "4e", 0, 0.25, 0.1617], ["B", "4e", 0, 0.25, 0.7557], ["B", "8h", 0, 0.1026, 0.6514], ["B", "8h", 0, 0.1452, 0.8965], ["B", "8h", 0, 0.1648, 0.4522], ["B", "16j", 0.1605, 0.0471, 0.3343], ["B", "16j", 0.2473, 0.0815, 0.5357]]}}, "notes_on_the_results": {"notes": ["Relaxed NaB₁₅: space group Imma, 32 atoms in the primitive cell, 7.66 Å³ per atom, 2.51 g/cm³", "Neighbours: Na has 16 B at 2.47 to 2.83 Å [4 more B at 3.16 Å]. B1 has 4 B (2 at 1.59 and 2 at 1.72 Å). B2 has 7 B (6 at 1.72 to 1.79 and 1 at 2.03 Å). B3 has 5 B (3 at 1.59 to 1.70 and 2 at 2.03 to 2.11 Å) and 1 Na at 2.47 Å. B4 has 6 B (1 at 1.73, 1 at 1.79 and 4 at 1.81 Å) and 1 Na at 2.60 Å. B5 has 6 B at 1.74 to 1.86 Å and 2 Na at 2.68 and 2.83 Å. B6 has 6 B at 1.70 to 1.81 Å and 1 Na at 2.79 Å. The shortest Na–Na distance is 3.25 Å.", "Formation energy: −0.063 eV per atom, from bcc Na (space group Im-3m) and α-rhombohedral B (space group R-3m).", "Magnetism: no moments survive from a start with parallel spins.", "Band gap (revPBE+D3): none, as the valence and conduction bands overlap, by at least 0.09 eV. The density of states at the Fermi level, averaged over about 0.1 eV, is under 0.02 per eV per atom."]}, "run_times": {"this_calculation": ["The learned potential PET-MAD, first guess at the structure, which DFT may not use (32 atoms): 14 s on 4 vCPUs (Intel Xeon).", "revPBE+D3 single point, 2 runs (32 atoms): 15 s (45 k-points, spin-polarised) and 16 s (144 k-points, light settings) on 4 vCPUs (Intel Xeon).", "revPBE+D3 single point, 2 runs (32 atoms): 5 s (360 k-points) and 6 s (144 k-points, spin-polarised, light settings) on 16 vCPUs (AMD EPYC).", "revPBE+D3 relaxation, 2 runs (32 atoms): 6 s (192 k-points, 2 steps) and 7 s (75 k-points, 9 steps) on 16 vCPUs (AMD EPYC).", "revPBE+D3 single point with band energies, 4 runs (32 atoms, 192 k-points): from 5 s (bands at 19 k-points) to 21 s (bands at 518 k-points) on 16 vCPUs, summing to 48 s.", "s-dftd3, D3 dispersion energies at several volumes (32 atoms): 1 s on 4 vCPUs (AMD EPYC).", "Together these used 22 vCPU-minutes."]}}